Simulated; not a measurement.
{"formula": "KEuFeH6", "space_group": "F-43m", "property": "effective masses", "method": {"name": "r²SCAN without spin–orbit coupling or phonons, as the bare bands' conductivity masses, averaged over each edge's carriers at 300 K", "program": "The DFT code and BoltzTraP2 26.3.1"}, "notes": ["The distance to the next band is the least at one k-point, among the states within 0.1 eV of the edge.", "The masses are averaged over magnetic domains.", "A density-of-states mass is that of one band with both spins which would hold as many carriers.", "Spin–orbit coupling on its heavy atoms can change the masses markedly.", "The moments are held in their order, which a real crystal may have lost at 300 K. Another order, even of nearly the same energy, can halve or double a heavy mass.", "Values are capped at 50 mₑ. A heavier mass is only rough, and the interpolation's noise can make it far too light.", "r²SCAN puts europium's filled 4f states too high, so the holes here may be theirs where a real crystal's aren't.", "Coordinates of k are in the reciprocal axes of the conventional cell.", "The remaining notes are on the crystal's structure and ground state.", "r²SCAN can make the volume of a compound of divalent Eu 5% too small.", "r²SCAN puts europium's filled 4f states too high, so the real gap may be much wider than r²SCAN's.", "r²SCAN can choose the wrong magnetic order, or give one to a crystal that really has none.", "r²SCAN puts the magnetic metals Cr, Fe and Co too low in energy beside many of their compounds, so this crystal's energy above the hull may be too high."], "caution": "Some of these results are doubtful; see the notes after them.", "structure": {"cell": {"a": 7.462}, "sites": [["K", "4a", 0, 0, 0], ["Eu", "4b", 0.5, 0.5, 0.5], ["Fe", "4c", 0.25, 0.25, 0.25], ["H", "24g", 0.0361, 0.25, 0.25]], "relaxed_in": "r²SCAN", "starting_structure": "a calculated one, made by putting other elements into a structure from the Materials Project or the Crystallography Open Database and relaxing it with the learned potential PET-OMat"}, "values": {"electron_mass_mₑ": 38, "electron_density_of_states_mass_mₑ": 22, "effective_density_of_conduction_states_at_300_K_per_cm3": 2.6e+21, "conduction_bottom_at": "X", "distance_to_the_next_conduction_band_of_its_spin_eV": 0.79, "distance_to_the_conduction_bottom_of_the_other_spin_eV": 0.59, "hole_mass_mₑ": "over 50", "hole_density_of_states_mass_mₑ": 39, "effective_density_of_valence_states_at_300_K_per_cm3": 6.1e+21, "valence_top_at": "near k = (0.85, 0.5, 0.15)", "distance_to_the_next_valence_band_of_its_spin_eV": 0.0, "distance_to_the_valence_top_of_the_other_spin_eV": 1.49}, "ground_state": {"method": "r²SCAN", "program": "dft", "energy_above_hull_meV_per_atom": 23, "magnetic_order": "ferrimagnetic"}, "notes_on_the_results": {"notes": ["Holes, whose edge lies at a point near k = (0.85, 0.5, 0.15): 70 mₑ in all directions. Their density-of-states mass, that of one band with both spins which would hold as many carriers as all their valleys do, is 38.8 mₑ. At the edge's own wavevector, the next band of its spin lies 0.04 eV lower. Among the states within 0.1 eV of the edge, that vertical distance falls to zero. The other spin's edge lies about 1.49 eV lower.", "HSE06 puts the valence top at W, so the holes' masses may differ from these.", "HSE06 puts the conduction bottom in the other spin, so the electrons' masses may differ from these.", "The gap of these bands, 0.26 eV, is well under HSE06's, 2.07, so their edges may be other states than the real ones, or have other shapes.", "The real crystal may be a metal, without these band edges.", "The remaining notes are on the crystal's structure and ground state.", "A distortion to a lower symmetry shifts atoms by up to 0.05 Å, which is averaged out in the structure that is given."], "on_the_method": {"known_error": "We have no test on magnets or on bands as narrow as its electrons' and holes', whose masses depend strongly on the functional, and whose real carriers often hop as small polarons."}}, "run_times": {"this_property": ["r²SCAN single point with band energies, 3 runs (9 atoms, 7×7×7 k-mesh, spin-polarised): from 20 s (bands at 1 k-point) to 33 s (bands at 45 k-points) on 4 vCPUs (Intel Xeon), summing to 79 s.", "r²SCAN single point with band energies, 2 runs (9 atoms, 7×7×7 k-mesh, bands at 320 k-points, spin-polarised): 12 to 14 s each on 16 vCPUs.", "BoltzTraP2, band interpolation and Boltzmann transport (9 atoms, 8 bands, 70 irreducible k-points): 7 s on 4 vCPUs (Intel Xeon).", "Together these used 13 vCPU-minutes."]}}